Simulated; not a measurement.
{"formula": "Si", "space_group": "P2_1/m", "property": "effective masses", "method": {"name": "r²SCAN without spin–orbit coupling or phonons, as the bare bands' conductivity masses, averaged over each edge's carriers at 300 K", "program": "The DFT code and BoltzTraP2 26.3.1"}, "notes": ["A carrier's mass is the harmonic mean over directions.", "The distance to the next band is the least at one k-point, among the states within 0.1 eV of the edge."], "caution": "Some of these results are doubtful; see the notes after them.", "values": {"electron_mass_mₑ": 0.3, "electron_masses_by_direction_mₑ": {"along b": 0.12, "at 12° from c": 0.72, "at 12° from the normal to the bc plane": 4.6}, "electron_density_of_states_mass_mₑ": 0.8, "effective_density_of_conduction_states_at_300_K_per_cm3": 1.8e+19, "conduction_bottom_at": "Γ", "distance_to_the_next_conduction_band_eV": 0.98, "hole_mass_mₑ": 0.39, "hole_masses_by_direction_mₑ": {"along a": 0.18, "along b": 0.52, "normal to the ab plane": 8.1}, "hole_density_of_states_mass_mₑ": 0.72, "effective_density_of_valence_states_at_300_K_per_cm3": 1.5e+19, "valence_top_at": "Γ", "distance_to_the_next_valence_band_eV": 0.33}, "measured": ["Measured on Si (phase not stated): electron mass 0.19 m_e (light electrons (smaller of two masses)).", "Measured on Si (phase not stated): electron mass 0.19 m_e (lowest value of the anisotropic mass).", "Measured on Si (phase not stated): hole mass 0.16 m_e (smallest effective mass).", "Measured on Si (phase not stated): hole mass 0.16 m_e (lowest hole mass).", "Measured on Si (diamond, Fd-3m): hole mass 0.5 m_e (298 K).", "Measured on Si (Fd-3m): hole mass 0.52 m_e (density-of-states, heavy and light bands, split-off band excluded).", "Measured on Si (Fd-3m): hole mass 0.5 m_e (single effective mass)."], "structure": {"cell": {"a": 6.138, "b": 3.848, "c": 9.097, "beta": 105.01}, "sites": [["Si", "2e", 0.0427, 0.25, 0.309], ["Si", "2e", 0.0881, 0.25, 0.0604], ["Si", "2e", 0.1937, 0.25, 0.7027], ["Si", "2e", 0.3864, 0.25, 0.5052], ["Si", "2e", 0.3966, 0.25, 0.9642]], "relaxed_in": "r²SCAN", "starting_structure": "a calculated one from the Open Quantum Materials Database"}, "ground_state": {"method": "r²SCAN", "program": "dft", "energy_above_hull_meV_per_atom": 94, "magnetic_order": "none"}, "notes_on_the_results": {"notes": ["The gap of these bands, 0.45 eV, is well under HSE06's with spin–orbit coupling, 0.80, so a light band's mass is probably too light.", "The remaining notes are on the crystal's structure and ground state.", "The crystal lies 94 meV per atom above another structure of this formula, a measured one (COD 4104917) in space group Fd-3m.", "In r²SCAN, a gap as narrow as this crystal's is often half the real one, or less."], "on_the_method": {"known_error": "These bands' gap is far from HSE06's, which our tests don't cover, and a light band's mass can then be off by a factor of two or more."}}, "run_times": {"this_property": ["r²SCAN single point with band energies, 5 runs (10 atoms, 120 k-points): from 4 s (bands at 80 k-points) to 7 s (bands at 320 k-points) on 16 vCPUs (AMD EPYC), summing to 28 s.", "BoltzTraP2, band interpolation and Boltzmann transport (10 atoms, 4 bands, 592 irreducible k-points): 7 s on 4 vCPUs (AMD EPYC).", "Together these used 7.9 vCPU-minutes."]}}